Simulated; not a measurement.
{"material": "amorphous Ge₅₀Se₂₉Te₂₁", "family": "infrared chalcogenide glasses", "design": {"base": "Ge", "second": "Se", "second_percent": 29, "third": "Te", "third_percent": 21, "fourth": null, "fourth_percent": 0}, "nominal_atomic_percent": {"Ge": 50.0, "Se": 29.0, "Te": 21.0}, "method": "One cell of this glass, which learned potentials quenched from the melt and DFT then relaxed. One cell's values scatter about the glass's. The melts were cooled under a load, which was chosen to bring six trial glasses near their measured densities. So fast a quench leaves more disorder than a real glass has, and the composition may really crystallise or unmix. VASP then calculated the cells in r²SCAN+rVV10 at one k-point, without spin. A learned potential proposes how the ions follow a strain or a field, and directions in which it slides are pinned. That can leave one cell's modulus a fifth too high. The moduli are Voigt's averages, an upper bound. Neighbours are counted within 0.4 Å of the sum of their covalent radii but not across four-membered rings, and their means are over the atoms. The mean bond length averages each kind of bond's median. The formation energy is from the elements' crystals and molecules, with no correction. The electrons' responses are plain r²SCAN's. The spectrum is of independent electrons on a finer mesh, with the empty bands raised by HSE06's shift. Tauc's line is fitted where α is 100,000 to 400,000 per cm. The index is at 1550 nm, from that spectrum alone. The index leaves out the defects' absorption, below the Tauc gap or under 0.25 eV in r²SCAN. A nearly gapless cell's index can be a fifth from the others'.", "check_against_measurements": {"summary": "Against measurements on chalcogenide films and glasses, this method's mean error, and its root-mean-square error in a change, were: density 3% low and 4% (32 cases, and 1 with no value); Young's modulus 14% low and 20% (32 cases); index 7% high and 11% (18 cases); dielectric constant κ 4% high and 24% (8 cases, and 2 with no value); Tauc gap 22% low and 29% (27 cases). Over amorphous materials of all sorts, they were 1% high and 2% for 50 bond lengths, and 1% high and 13% for 53 coordination numbers. Between like materials the Tauc gap did no better than predicting no change. There were too few cases to judge dielectric constant κ. No formation energy or thermal conductivity was compared.", "properties": {"density": {"bar": "met", "least_change_taken_as_resolved": "10%"}, "Young's modulus": {"bar": "missed, with an error in a change of 20%, against a bar of 13% and 44% for predicting no change", "least_change_taken_as_resolved": "22%"}, "refractive index": {"bar": "missed, with an error in a change of 11%, against a bar of 3.5% and 22% for predicting no change", "least_change_taken_as_resolved": "13%"}, "mean bond length": {"bar": "missed, with an error in a change of 2.7% among films, against a bar of 2% and 22% for predicting no change", "least_change_taken_as_resolved": "4%"}, "mean coordination number": {"bar": "missed, with an error in a change of 13% (15% among films), against a bar of 10% and 69% for predicting no change", "least_change_taken_as_resolved": "17%"}}, "failed": {"Tauc gap, between like materials": "an error in a change of 29%, against a bar of 9% and 24% for predicting no change"}}, "atoms_in_the_cell": {"Ge": 50, "Se": 29, "Te": 21}, "density_g_per_cm3": 5.069, "youngs_modulus_gpa": 27.405, "mean_coordination": 2.98, "mean_bond_length_angstrom": 2.562, "formation_energy_ev_per_atom": -0.039, "bulk_modulus_gpa": 20.899, "shear_modulus_gpa": 10.693, "failures": [], "structure_from_the_learned_potential": {"cubic_cell_side_angstrom": 14.116, "positions_angstrom": {"Ge": [[12.801, 13.754, 8.379], [4.02, 6.779, 3.318], [1.98, 3.634, 2.574], [9.505, 3.352, 0.745], [13.48, 13.716, 3.156], [10.583, 2.204, 10.381], [9.136, 14.039, 7.36], [13.394, 13.122, 12.782], [7.092, 3.766, 8.502], [5.145, 13.459, 13.982], [12.446, 6.668, 12.435], [9.26, 9.479, 2.836], [12.366, 10.201, 1.348], [4.551, 0.843, 10.529], [9.569, 5.806, 10.003], [6.23, 9.327, 4.204], [2.678, 3.048, 7.322], [11.993, 0.68, 14.089], [7.299, 4.887, 2.972], [1.617, 7.174, 5.827], [6.811, 10.05, 13.141], [9.61, 8.213, 10.832], [9.077, 8.929, 13.277], [11.777, 6.587, 0.679], [13.372, 7.945, 8.953], [12.813, 10.973, 11.447], [6.878, 6.601, 6.621], [3.3, 2.713, 13.621], [2.176, 13.408, 6.43], [3.167, 10.315, 4.675], [8.831, 3.667, 6.609], [4.99, 9.763, 0.727], [3.551, 6.04, 0.628], [6.374, 11.824, 3.835], [12.041, 8.565, 10.943], [6.004, 1.571, 8.713], [6.979, 11.72, 10.152], [12.969, 5.589, 7.829], [11.454, 4.424, 1.937], [10.365, 10.603, 8.266], [0.079, 1.975, 2.283], [11.477, 8.212, 5.606], [1.385, 4.494, 11.453], [1.502, 9.103, 9.666], [3.445, 12.012, 8.216], [3.323, 8.17, 11.46], [9.488, 7.38, 1.171], [1.721, 13.879, 12.527], [4.611, 12.528, 10.353], [5.734, 0.186, 6.684]], "Se": [[1.241, 5.416, 1.187], [12.743, 3.391, 3.62], [2.023, 8.398, 3.55], [11.089, 1.195, 7.351], [3.007, 9.675, 7.858], [7.938, 0.229, 9.488], [2.525, 0.562, 0.522], [13.353, 6.59, 5.385], [7.771, 0.693, 5.575], [8.683, 9.056, 8.788], [10.654, 10.769, 13.821], [0.664, 6.758, 12.167], [9.712, 5.867, 7.607], [7.983, 11.345, 2.027], [2.217, 1.283, 10.68], [7.231, 12.357, 12.668], [9.37, 11.832, 6.504], [3.49, 12.136, 12.463], [4.901, 7.782, 5.519], [13.474, 8.102, 1.361], [0.747, 11.34, 10.173], [5.653, 11.952, 7.208], [12.512, 9.764, 7.427], [13.416, 2.629, 0.059], [8.398, 8.684, 4.941], [6.732, 4.411, 5.366], [8.009, 4.126, 10.708], [6.03, 8.065, 2.065], [4.222, 3.334, 1.744]], "Te": [[7.846, 2.32, 2.379], [5.745, 1.753, 12.669], [9.859, 5.727, 3.604], [1.48, 5.113, 8.663], [10.998, 14.075, 2.219], [2.571, 4.627, 5.005], [0.882, 11.635, 5.079], [10.803, 12.237, 10.205], [11.529, 10.516, 3.829], [2.719, 8.772, 13.992], [3.894, 5.516, 11.912], [5.177, 5.506, 8.424], [4.114, 11.67, 2.299], [0.205, 11.957, 1.135], [3.922, 0.543, 4.89], [5.84, 8.98, 10.927], [13.066, 1.086, 10.624], [9.767, 1.494, 12.937], [8.35, 5.446, 13.802], [11.864, 4.684, 10.739], [0.549, 1.283, 6.785]]}}, "structure_relaxed_by_dft": {"cubic_cell_side_angstrom": 14.124, "positions_angstrom": {"Ge": [[12.724, 13.716, 8.37], [4.065, 6.734, 3.492], [2.001, 3.68, 2.626], [9.539, 3.43, 0.604], [13.619, 13.75, 3.184], [10.286, 2.218, 10.336], [9.125, 14.037, 7.307], [13.372, 13.495, 12.384], [7.096, 3.585, 8.333], [5.017, 13.494, 14.094], [12.347, 6.653, 12.328], [9.281, 9.509, 2.788], [12.495, 10.319, 1.35], [4.663, 0.785, 10.6], [9.511, 5.664, 9.915], [6.267, 9.358, 4.225], [2.661, 3.02, 7.396], [12.115, 0.794, 14.028], [7.263, 4.875, 2.816], [1.51, 7.184, 5.915], [6.957, 10.159, 13.408], [9.486, 8.125, 10.735], [9.248, 9.084, 13.269], [11.865, 6.648, 0.594], [13.249, 7.876, 9.013], [12.868, 10.967, 11.751], [6.954, 6.568, 6.599], [3.44, 2.825, 13.787], [2.079, 13.389, 6.503], [3.07, 10.277, 4.861], [8.761, 3.538, 6.396], [5.026, 9.782, 0.823], [3.663, 6.186, 0.577], [6.408, 11.866, 3.875], [11.883, 8.603, 10.947], [5.996, 1.431, 8.661], [6.907, 11.441, 10.303], [12.923, 5.547, 7.901], [11.515, 4.451, 1.773], [10.342, 10.602, 8.286], [14.123, 2.085, 2.377], [11.445, 8.138, 5.632], [1.311, 4.531, 11.499], [1.402, 9.05, 9.644], [3.387, 12.027, 8.287], [3.41, 8.169, 11.384], [9.6, 7.456, 1.079], [1.704, 14.055, 12.495], [4.602, 12.463, 10.433], [5.691, 0.077, 6.626]], "Se": [[1.368, 5.444, 1.135], [12.54, 3.458, 3.651], [2.039, 8.332, 3.647], [11.07, 1.196, 7.282], [3.013, 9.673, 7.902], [7.942, 0.128, 9.42], [2.494, 0.668, 0.524], [13.293, 6.516, 5.386], [7.728, 0.658, 5.513], [8.632, 9.033, 8.642], [10.7, 10.987, 13.956], [0.568, 6.836, 12.073], [9.808, 5.646, 7.512], [8.013, 11.42, 2.012], [2.372, 1.392, 10.636], [7.173, 12.43, 12.705], [9.391, 11.841, 6.484], [3.36, 12.209, 12.511], [4.958, 7.871, 5.628], [13.556, 8.191, 1.274], [0.754, 11.273, 10.204], [5.585, 11.881, 7.181], [12.478, 9.684, 7.451], [13.378, 2.846, 0.13], [8.463, 8.758, 4.933], [6.663, 4.448, 5.217], [7.997, 3.831, 10.569], [6.076, 8.048, 2.121], [4.285, 3.182, 1.999]], "Te": [[7.921, 2.333, 2.264], [5.808, 1.736, 12.765], [9.796, 5.845, 3.403], [1.466, 5.088, 8.731], [11.158, 14.056, 2.131], [2.546, 4.682, 5.093], [0.748, 11.557, 5.257], [10.826, 12.199, 10.254], [11.56, 10.467, 3.811], [2.798, 8.762, 13.957], [3.912, 5.538, 11.919], [5.26, 5.426, 8.393], [4.096, 11.645, 2.421], [0.349, 11.989, 1.159], [3.815, 0.488, 4.897], [6.023, 8.802, 11.186], [13.109, 1.251, 10.481], [9.784, 1.462, 12.944], [8.394, 5.564, 13.678], [11.832, 4.557, 10.731], [0.509, 1.312, 6.836]]}}, "run_times": ["melt and quench on a learned NEP in LAMMPS, and an anneal on PET-MAD-S 1.6, 6 runs (100 atoms): 1,094 to 1,122 s each on 4 vCPUs (AMD EPYC).", "r²SCAN+rVV10 relaxation in VASP, 6 runs (100 atoms): 552 to 1,377 s each on 16 vCPUs (AMD EPYC, Intel Xeon).", "r²SCAN response to a field in VASP, with no result, 3 runs: 69 to 95 s each on 16 vCPUs (AMD EPYC, Intel Xeon).", "r²SCAN+rVV10 elastic constants in VASP, 6 runs (100 atoms): 685 to 1,110 s each on 16 vCPUs (AMD EPYC).", "HSE06 levels in VASP, 4 runs (100 atoms): 155 to 223 s each on 16 vCPUs (AMD EPYC, Intel Xeon).", "r²SCAN optical spectrum in VASP, 4 runs (100 atoms): 383 to 454 s each on 16 vCPUs (AMD EPYC, Intel Xeon).", "r²SCAN response to a field in VASP (100 atoms): 2,756 s on 16 vCPUs (Intel Xeon).", "r²SCAN+rVV10 force constants in VASP (100 atoms): 730 s on 16 vCPUs (AMD EPYC)."]}